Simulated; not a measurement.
{"formula": "Hf2FeCoRh2Al2", "space_group": "P-4m2", "property": "Bader charges", "method": {"name": "r²SCAN, with Bader's analysis of the density", "program": "our DFT code", "known_error": "In our tests on over 100 crystals, our DFT code's and VASP's mean charges of an element differed by 0.01 e in the median, and by about 0.3 e at most, in perchlorates, where our DFT code's match a calculation with all the electrons."}, "notes": ["A Bader charge is not an oxidation state: in a salt it's usually smaller, and in an alloy it also counts how the atoms share the space.", "Our own script averages the atoms' charges, and gives any maximum of the density on a bond between two like atoms of a non-metal or metalloid to those atoms.", "Electrons between the atoms, as in an electride, count as an atom's unless the density has a maximum there.", "The values leave out spin–orbit coupling.", "The remaining notes are on the crystal's structure and ground state.", "r²SCAN puts the magnetic metals Cr, Fe and Co too low in energy beside many of their compounds, so one that has been made can seem unstable, most of all where that element is among its competing phases.", "r²SCAN can give a metal moments that are too large, or that the real one lacks, and can choose the wrong order."], "structure": {"cell": {"a": 4.343, "c": 6.15}, "sites": [["Hf", "2g", 0, 0.5, 0.2492], ["Fe", "1a", 0, 0, 0], ["Co", "1c", 0.5, 0.5, 0.5], ["Rh", "1b", 0.5, 0.5, 0], ["Rh", "1d", 0, 0, 0.5], ["Al", "2g", 0, 0.5, 0.7501]], "relaxed_in": "r²SCAN", "starting_structure": "a calculated one from the Open Quantum Materials Database"}, "values": {"mean_charges_e": {"Hf": 1.59, "Fe": -0.91, "Co": -0.92, "Rh": -2.22, "Al": 1.54}, "mean_basin_volumes_Å3": {"Hf": 12.3, "Fe": 15.7, "Co": 15.6, "Rh": 22.4, "Al": 7.6}}, "ground_state": {"method": "r²SCAN", "program": "our DFT code", "energy_above_hull_meV_per_atom": 31, "magnetic_order": "antiferromagnetic"}, "run_times": {"this_property": ["Our DFT code, r²SCAN single point with Bader charges (16 atoms, 384 k-points, spin-polarised): 79 s on 16 vCPUs (AMD EPYC)."]}}